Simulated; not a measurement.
{"formula": "C18H24CuN6O10", "space_group": "P-1", "property": "effective masses", "method": {"name": "r²SCAN+rVV10 without spin–orbit coupling or phonons, as the bare bands' conductivity masses, averaged over each edge's carriers at 300 K", "program": "The DFT code and BoltzTraP2 26.3.1"}, "notes": ["A carrier's mass is the harmonic mean over directions.", "The distance to the next band is the least at one k-point, among the states within 0.1 eV of the edge.", "A density-of-states mass is that of one band with both spins which would hold as many carriers.", "The moments are held in their order, which a real crystal may have lost at 300 K. Another order, even of nearly the same energy, can halve or double a heavy mass.", "Values are capped at 50 mₑ. A heavier mass is only rough, and the interpolation's noise can make it far too light.", "Coordinates of k are in the reciprocal axes of the conventional cell.", "The remaining notes are on the crystal's structure and ground state.", "r²SCAN binds monovalent Cu in oxides too weakly against divalent Cu and the metal, by about 0.1 eV for each Cu atom in our test against measurement. So it makes Cu₂O unstable against CuO and Cu, though the real one is stable.", "Without a U, the gap in r²SCAN+rVV10 of a compound with moments on an open d shell can be several times too narrow.", "r²SCAN+rVV10 can choose the wrong magnetic order, or give one to a crystal that really has none."], "caution": "Some of these results are doubtful; see the notes after them.", "values": {"electron_mass_mₑ": "over 50", "electron_masses_by_direction_mₑ": {"at 2° from a": "over 50", "at 3° from the normal to the ab plane": "over 50", "at 2° from the normal to the ac plane": "over 50"}, "electron_density_of_states_mass_mₑ": 16, "effective_density_of_conduction_states_at_300_K_per_cm3": 1.6e+21, "conduction_bottom_at": "Γ", "distance_to_the_next_conduction_band_of_its_spin_eV": 1.36, "distance_to_the_conduction_bottom_of_the_other_spin_eV": 1.36, "hole_mass_mₑ": "over 50", "hole_masses_by_direction_mₑ": {"at 2° from a": 27, "at 16° from the normal to the ac plane": "over 50", "at 16° from the normal to the ab plane": "over 50"}, "hole_density_of_states_mass_mₑ": 11, "effective_density_of_valence_states_at_300_K_per_cm3": 8.7e+20, "valence_top_at": "zone-boundary point k = (0, 0, 0.5)", "distance_to_the_next_valence_band_of_its_spin_eV": 0.43, "distance_to_the_valence_top_of_the_other_spin_eV": 0.47}, "structure": {"cell": {"a": 7.216, "b": 7.895, "c": 9.425, "alpha": 86.8, "beta": 71.44, "gamma": 79.31}, "sites": [["N", "2i", 0.0368, 0.1344, 0.815], ["N", "2i", 0.0402, 0.0498, 0.6907], ["N", "2i", 0.1443, 0.2949, 0.6227], ["H", "2i", 0.1068, 0.377, 0.8493], ["H", "2i", 0.1277, 0.1099, 0.1803], ["H", "2i", 0.1308, 0.115, 0.462], ["H", "2i", 0.2092, 0.5879, 0.7144], ["H", "2i", 0.2733, 0.1508, 0.0187], ["H", "2i", 0.2404, 0.3079, 0.3251], ["H", "2i", 0.2834, 0.616, 0.9223], ["H", "2i", 0.3448, 0.4167, 0.9388], ["H", "2i", 0.346, 0.8185, 0.5496], ["H", "2i", 0.3556, 0.5448, 0.1663], ["H", "2i", 0.3835, 0.8277, 0.9748], ["H", "2i", 0.4113, 0.8984, 0.8139], ["Cu", "1a", 0, 0, 0], ["C", "2i", 0.097, 0.2817, 0.7744], ["C", "2i", 0.1056, 0.1477, 0.5767], ["C", "2i", 0.2169, 0.4323, 0.5303], ["C", "2i", 0.2438, 0.5772, 0.5942], ["C", "2i", 0.2603, 0.4197, 0.3761], ["C", "2i", 0.3195, 0.7074, 0.5016], ["C", "2i", 0.3308, 0.5528, 0.2854], ["C", "2i", 0.3631, 0.6973, 0.3466], ["C", "2i", 0.4448, 0.8388, 0.247], ["O", "2i", 0.1328, 0.1563, 0.0817], ["O", "2i", 0.2332, 0.512, 0.9661], ["O", "2i", 0.3259, 0.8329, 0.8932], ["O", "2i", 0.4443, 0.9774, 0.3057], ["O", "2i", 0.4873, 0.1928, 0.8935]], "relaxed_in": "r²SCAN+rVV10", "starting_structure": "a measured one from the Crystallography Open Database"}, "ground_state": {"method": "r²SCAN+rVV10", "program": "dft", "energy_above_hull_meV_per_atom": 198, "magnetic_order": "ferromagnetic", "kind_of_order_is_decided_in_this_method": false}, "notes_on_the_results": {"notes": ["The conduction band comes within 0.02 eV of its bottom at the zone-boundary point k = (0, 0, 0.5) too.", "Electrons, whose edge lies at Γ: 400 mₑ at 2° from a, 4800 at 3° from the normal to the ab plane and 17000 at 2° from the normal to the ac plane, with a harmonic mean of 1100. Their band comes within 0.02 eV of that edge at the zone-boundary point k = (0, 0, 0.5), where the gap counts as direct. Their density-of-states mass, that of one band with both spins which would hold as many carriers as all their valleys do, is 15.9 mₑ. At the edge's own wavevector, the next band of its spin lies 1.42 eV higher. Among the states within 0.1 eV of the edge, that vertical distance falls to about 1.36 eV. The other spin's edge lies about 1.36 eV higher.", "Holes, whose edge lies at the zone-boundary point k = (0, 0, 0.5): 26.7 mₑ at 2° from a, 160 at 16° from the normal to the ac plane and 660 at 16° from the normal to the ab plane, with a harmonic mean of 66. Their density-of-states mass, that of one band with both spins which would hold as many carriers as all their valleys do, is 10.6 mₑ. At the edge's own wavevector, the next band of its spin lies 0.87 eV lower. Among the states within 0.1 eV of the edge, that vertical distance falls to about 0.43 eV. The other spin's edge lies about 0.47 eV lower.", "HSE06 puts the conduction bottom at zone-boundary point k = (0, 0.5, −0.5), so the electrons' masses may differ from these.", "HSE06 puts the valence top at zone-boundary point k = (0.5, 0.5, 0), so the holes' masses may differ from these.", "The gap of these bands, 1.63 eV, is well under HSE06's, 3.76, but HSE06 can overstate the gaps of such compounds, so either may be the nearer.", "The remaining notes are on the crystal's structure and ground state.", "Its volume ends 8% smaller than in the measured structure from which it began. The calculation leaves out thermal and zero-point expansion.", "The magnetic order is undecided, since the lowest states are too close to rank with confidence. The spins lie 7.2 Å or more apart and hardly couple, so they would be paramagnetic at all but the lowest temperatures."], "on_the_method": {"known_error": "We have no test on magnets or on crystals of molecules or on bands as narrow as its electrons' and holes', whose masses depend strongly on the functional, and whose real carriers often hop as small polarons."}}, "run_times": {"this_property": ["r²SCAN+rVV10 single point with band energies, 5 runs (59 atoms, 80 k-points, spin-polarised): from 27 s (bands at 1 k-point) to 9.0 min (bands at 320 k-points) on 16 vCPUs, summing to 16 min.", "BoltzTraP2, band interpolation and Boltzmann transport (59 atoms, 4 bands, 61 irreducible k-points): 3 s on 4 vCPUs (AMD EPYC).", "Together these used 4.1 vCPU-hours."]}}